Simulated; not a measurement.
{"formula": "Ag6MnSe4", "space_group": "I-42m", "property": "orbital make-up of the electronic states", "method": {"name": "r²SCAN, with Löwdin's projections of the states", "program": "our DFT code", "known_error": "In our tests on 61 crystals, our DFT code and VASP agreed within 0.05 eV on a centre and 1 point on a share nine times in ten, but another choice of orbitals often changes a share by 10 to 60% of itself, and typically moves a centre by 0.1 eV, or by 0.3 for an early metal's d and 0.7 for a metal's p."}, "notes": ["Our DFT code projects the states on free atoms' orbitals, made orthogonal by Löwdin's method, and our own script averages over energy, so counts and shares are approximate.", "A shell's centre is the mean energy of the middle 80% of its filled states, over all its element's atoms, and its marks are the means around their 10% and 90% points. Its count includes its share of the bonds, so a formally empty shell has one too.", "Energies are from the Fermi level, and states are counted down to −12 eV, or −17 for Se 4p. A shell may have gaps between its marks, so its centre is a mean and needn't be a level. Weight in a distant band can pull a mark far out, and the centre too.", "Densities of states are of both spins, and are converged to about 5%, except beside narrow peaks and in dips. Those at the Fermi level are averaged over about 0.1 eV, so beside a steep edge they take in its tail.", "The rest of the states lies in shells that aren't named, such as most elements' outer s, or in no orbital, as between the atoms. Most metals' empty p shells aren't projected on, so their neighbours' counts and shares take in part of that weight.", "These states are calculated without spin–orbit coupling, which would split Se 4p.", "The remaining notes are on the crystal's structure and ground state.", "r²SCAN can give a metal moments that are too large, or that the real one lacks, and can choose the wrong order."], "caution": "Some of these results are doubtful; see the notes after them.", "structure": {"cell": {"a": 6.344, "c": 11.561}, "sites": [["Ag", "4c", 0, 0.5, 0], ["Ag", "8i", 0.1609, 0.1609, 0.358], ["Mn", "2a", 0, 0, 0], ["Se", "8i", 0.2323, 0.2323, 0.1329]], "relaxed_in": "r²SCAN", "starting_structure": "a calculated one from the Alexandria database"}, "values": {"filled_shells": {"Ag 4d": {"electrons_per_atom": 9.9, "centre_eV": -3.84, "lower_mark_eV": -5.1, "upper_mark_eV": -2.3}, "Mn 3d": {"electrons_per_atom": 5.4, "centre_eV": -2.9, "lower_mark_eV": -4.4, "upper_mark_eV": -1.1}, "Se 4p": {"electrons_per_atom": 4.9, "centre_eV": -2.93, "lower_mark_eV": -5.3, "upper_mark_eV": -0.5}}, "states_at_the_fermi_level_per_eV_per_atom": 0.015, "mean_states_per_eV_per_atom_in_ranges_from_the_fermi_level": {"−1.5 to 0 eV": 0.63, "−0.3 to 0 eV": 0.53, "0 to 0.3 eV": 0.004, "0 to 1.5 eV": 0.037}, "shares_at_the_fermi_level_percent": {"Se 4p": 67, "Ag 4d": 21, "Mn 3d": 8, "the rest": 4}, "states_at_the_fermi_level_per_eV_per_atom_of_its_element": {"Ag 4d": 0.006, "Mn 3d": 0.014, "Se 4p": 0.029}}, "ground_state": {"method": "r²SCAN", "program": "our DFT code", "energy_above_hull_meV_per_atom": 51, "magnetic_order": "antiferromagnetic"}, "notes_on_the_results": {"notes": ["Averaged over about 0.1 eV, the curve that gives the ranges' means has 0.192 at its own Fermi level, so the figures at the Fermi level depend much on how the states are smeared and sampled.", "Within 1.5 eV of the Fermi level the density of states, per eV and atom and averaged over about 0.1 eV, is highest (0.77) at the lower end of that range. Within 1.5 eV of the Fermi level it is lowest (0.005) at +0.20 eV.", "The remaining notes are on the crystal's structure and ground state.", "The ground state's bands, in r²SCAN, touch or overlap only slightly, and that functional can close a real gap."]}, "run_times": {"this_property": ["Our DFT code, r²SCAN single point with density of states (22 atoms, 7×7×7 k-mesh, 12×12×12 k-mesh for the density of states, spin-polarised): 21 min on 16 vCPUs (Intel Xeon)."]}}